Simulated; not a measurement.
{"property": "formation energy and charge levels of a defect in a 2D semiconductor or insulator", "host": "monolayer MoTe₂ (2H)", "formula": "MoTe2", "defect": "Re on a site of Mo", "symbol": "Re_Mo", "series": ["Atoms on a site of Mo, in monolayer MoTe₂, with what is put in changing", "Monolayers with Re on the site of a cation, with the host changing"], "method": "Plane-wave PAW DFT in our DFT code, on a free-standing monolayer that repeats only in its plane, with no symmetry and no vibrations. r²SCAN+rVV10 made 65 rough relaxations in a cell of 36 sites at one k-point, from different sites, remade bonds, random moves and net spins, and from the lowest neutral shapes among 120 relaxations in the learned potential PET-MAD and in another. r²SCAN+rVV10 relaxed the lowest few at each charge in the main cell of 108 sites at Γ, and HSE06, which has no dispersion here, relaxed the lowest few of those, and each charge's shape at the next. r²SCAN+rVV10 also tried HSE06's lowest. rev-vdW-DF2 relaxed only r²SCAN+rVV10's lowest, or failing that HSE06's. Each of these three functionals has its own lattice, which is held. Forces were brought under 0.025 eV/Å. The charges from −2 to +2 were tried. The screened hybrid is a single point on HSE06's structure. It is r²SCAN with a share of exact exchange that follows the sheet's calculated screening, from 5% at short range to 100% at long range. Spin–orbit coupling is only in the values that name it, which are single points with any moment along the normal. Each listed charge's lowest state in the main cell was tested by our DFT code's search for lower electronic states. A charged cell is corrected to a lone defect by our own form of the dielectric-slab correction (after Komsa and others, Phys. Rev. X 4, 031044), with r²SCAN+rVV10's static polarisabilities and the far atoms' potentials.", "lab_check_and_known_error": "This kind missed its lab check for levels, sites and ionisation energies, and passed it for the type of doping. The levels were measured by tunnelling in Mo and W dichalcogenides on substrates, while these sheets are free, and are themselves uncertain by 0.1 to 0.35 eV. With spin–orbit shifts added, HSE06's one-electron levels missed 21 measured depths by 0.30 eV on average (14% of the gap, against a mark of 10%), mostly by being shallower, and ordered 87% of clearly different pairs rightly. Its charge transition levels missed 12 by 0.29 eV (15%), the screened hybrid's by 0.27 (14%), and both ordered only 55% rightly. HSE06 had the measured type of doping in 24 of 26 cases, and the site, shape or spin in 10 of 14, some of them measured on thicker crystals, and two hosts' ionisation energies missed by 3% on average. Before doubtful measurements were set aside those were 25 of 29, 10 of 15 and, for three hosts, 6%. No formation energy was checked against a measurement. In r²SCAN+rVV10, and mostly in Mo and W dichalcogenides, a cell about twice as large moved formation energies and levels by 0.02 eV on average (under 1% of the mean energy or gap), though a shallow carrier's can move by 0.2. In that functional VASP repeated 49 formation energies to 0.02 eV on average (0.7% of their mean size), and 99 levels to under 0.01 eV (0.3% of the gap). In 59 cases from across this kind, a search with three times the starts found an HSE06 state that was over 0.1 eV lower (4% of a typical gap) at 10 of 195 charges, by up to 0.85 eV, though at none in a Mo or W dichalcogenide.", "definitions": "A defect counts as named while its guests stay near their sites and no other atom leaves its own by most of a bond. Other defects of the same atoms, such as swaps, weren't searched in full. Charge transition levels are thermodynamic, between the lowest shapes and spins found at each charge, and include the weakly screened energy of charging a sheet in vacuum. Of the band gaps, only the screened hybrid's and G₀W₀'s have that energy too, so a level just beyond another method's edge (a negative depth) can be inside a free sheet's gap. The screened hybrid's depths can be a few tenths of an eV too large, as its gap is mostly wider than G₀W₀'s and lacks spin–orbit coupling. A substrate or a dielectric would narrow the gap, and make donors and acceptors shallower. A carrier spreads over the cell if its mean weight on the outer half of the atoms is over 60% of that on all. A charge that is only such a carrier isn't counted, and a method that doesn't hold a charge has no value for its levels. A defect that is positive at mid-gap acts as a donor, and one that is negative as an acceptor, while a neutral one may still be a deep trap. There two charges are given where a level lies within 0.1 eV, and a neutral defect's spread carrier counts as given up. The screening length is 2π times the in-plane polarisability. One-electron levels are Kohn–Sham eigenvalues above that method's valence band, aligned by the far atoms with no charge correction. They're among the ten bands on either side of the last filled one, less those that spread over the cell. Without spin or spin–orbit coupling each holds two electrons. HSE06's solid reservoirs have r²SCAN+rVV10's cells, which are scaled to its own minimum unless they hold layers, chains or molecules. In a limit that is rich in one of the host's elements, the monolayer sets the other's, and no further compound is considered. A method in which the monolayer is unstable against its elements has no such limits. Heights count from the bent sheet, and nearest atoms are in Å from the defect's middle, with z along the normal. Moments are Hirshfeld's. A small v is a vacancy.", "notes": ["HSE06 suits metals poorly, so its formation energies that rest on metallic Re are less sure, though the levels don't rest on that. In HSE06, r²SCAN+rVV10 and rev-vdW-DF2 that metal has a cohesion of about 6.8, 8.0 and 8.1 eV an atom.", "Re_Mo(-1) is counted, in r²SCAN+rVV10 and the runs that start from it, with a net spin of 2 μB.", "Re_Mo(-1) has another spin within 0.05 eV in HSE06, so its spin is undecided.", "Re_Mo(-1) has opposed moments in HSE06, which favours them, so it may be a broken-symmetry stand-in for the true spin state. Its largest moment is 0.8 μB there, and 0.8 in r²SCAN+rVV10.", "At the charge +2, r²SCAN+rVV10 didn't hold a further hole at the defect.", "In r²SCAN+rVV10 the level to the charge -2 lies well inside the conduction band, and isn't listed."], "host_values": {"lattice_constants_Å": {"HSE06": [3.512], "r²SCAN+rVV10": [3.54], "rev-vdW-DF2": [3.538]}, "bonds_in_HSE06_Å": {"Mo–Te": [2.7]}, "band_gap_eV": {"HSE06": 1.57, "screened hybrid": 1.9, "r²SCAN+rVV10": 1.17, "rev-vdW-DF2": 1.11, "r²SCAN+rVV10 with spin–orbit coupling": 1.04, "G₀W₀ from r²SCAN, on HSE06's structure": 1.67}, "valence_band_from_the_vacuum_eV": {"HSE06": -5.22, "screened hybrid": -5.4, "r²SCAN+rVV10": -5.08, "rev-vdW-DF2": -5.08, "r²SCAN+rVV10 with spin–orbit coupling": -4.95}, "static_screening_length_in_r²SCAN+rVV10_Å": 67.6, "carriers_trapped_by_the_perfect_sheet": {"about": "In the same cells and methods, the sheet with no defect was searched for a pair of holes or of electrons that traps itself, from joined atoms and broken bonds, and in HSE06 for a single carrier, from a few distortions. A positive depth means that they are lower trapped than in the band, and a negative one that the state is metastable. No barrier to trapping was calculated, and none of this was checked against a measurement.", "states": [{"carriers": "an electron", "structure_in_HSE06": "No bond is made or broken. The largest moment is 0.78 μB, on Mo.", "transition": "(0/-1)", "below_the_conduction_band_eV": {"HSE06": -0.06, "screened hybrid": 0.02}}, {"carriers": "two electrons", "structure_in_HSE06": "No bond is made or broken. The largest moment is 0.80 μB, on Mo.", "transition": "(0/-2)", "below_the_conduction_band_eV": {"HSE06": -0.33, "screened hybrid": -0.24}}]}, "formation_energy_eV_per_formula_unit": {"HSE06": -1.0, "r²SCAN+rVV10": -0.66, "rev-vdW-DF2": -0.53}}, "formation_energy_when_neutral_eV": {"from hcp Re and bcc Mo": {"HSE06": 1.36, "r²SCAN+rVV10": 1.5, "rev-vdW-DF2": 1.5}, "on the two limits": "They are lower bounds, since a guest's own compounds with the host's elements may form first, which can raise them by several eV.", "Mo-rich, with Re from hcp Re": {"HSE06": 1.36, "r²SCAN+rVV10": 1.5, "rev-vdW-DF2": 1.5}, "Te-rich, with Re from hcp Re": {"HSE06": 0.36, "r²SCAN+rVV10": 0.83, "rev-vdW-DF2": 0.97}}, "charge_with_the_Fermi_level_at_mid_gap": {"HSE06": "+1 or 0", "screened hybrid": "+1", "r²SCAN+rVV10": "+1 or 0", "rev-vdW-DF2": "+1"}, "charges_stable_within_the_gap": {"HSE06": [1, 0, -1], "screened hybrid": [1, 0, -1]}, "charge_transition_levels": [{"transition": "(+1/0)", "from_the_vacuum_eV": {"HSE06": -4.39, "screened hybrid": -4.34, "r²SCAN+rVV10": -4.41, "rev-vdW-DF2": -4.39, "r²SCAN+rVV10 with spin–orbit coupling": -4.39}, "above_the_valence_band_eV": {"HSE06": 0.83, "screened hybrid": 1.05, "r²SCAN+rVV10": 0.67, "rev-vdW-DF2": 0.69, "r²SCAN+rVV10 with spin–orbit coupling": 0.55}, "below_the_conduction_band_eV": {"HSE06": 0.74, "screened hybrid": 0.85, "r²SCAN+rVV10": 0.5, "rev-vdW-DF2": 0.41, "r²SCAN+rVV10 with spin–orbit coupling": 0.49}}, {"transition": "(0/-1)", "caution": "Some of these results are doubtful; see the notes after them.", "from_the_vacuum_eV": {"HSE06": -3.86, "screened hybrid": -3.78, "r²SCAN+rVV10": -3.81, "rev-vdW-DF2": -3.76, "r²SCAN+rVV10 with spin–orbit coupling": -3.8}, "above_the_valence_band_eV": {"HSE06": 1.36, "screened hybrid": 1.62, "r²SCAN+rVV10": 1.27, "rev-vdW-DF2": 1.32, "r²SCAN+rVV10 with spin–orbit coupling": 1.15}, "below_the_conduction_band_eV": {"HSE06": 0.21, "screened hybrid": 0.28, "r²SCAN+rVV10": -0.09, "rev-vdW-DF2": -0.21, "r²SCAN+rVV10 with spin–orbit coupling": -0.11}, "notes_on_the_results": {"caution": ["At the charge -1, r²SCAN+rVV10 has another shape or spin than HSE06, and rev-vdW-DF2 starts from that."]}}], "agreement_of_the_methods": "HSE06, r²SCAN+rVV10 and rev-vdW-DF2 agree on the sign of the formation energy from the elements, and span 0.14 eV, or 9% of the largest. HSE06, screened hybrid, r²SCAN+rVV10 and rev-vdW-DF2 agree on its charge at mid-gap, though a level lies close to there. From the vacuum, the 4 functionals' (+1/0) levels span 0.07 eV, or 4% of HSE06's gap. From the vacuum, the 4 functionals' (0/-1) levels span 0.10 eV, or 6% of HSE06's gap.", "states": [{"charge": 1, "method": "HSE06", "net_spin_μB": 0, "structure": "One Re lies on a site of Mo, with 6 Te at 2.68 Å and 6 Mo at 3.50 Å.", "Bader_charges_e": ["Re +0.12"], "one_electron_levels_in_the_gap_eV": {"HSE06": ["1.42: empty, 69% on Mo, 16% on Re, 16% on Te"], "r²SCAN+rVV10 with spin–orbit coupling": ["0.90 (×2): empty"]}, "charge_correction_eV": 0.65, "nearest_atoms": ["Re 0.00 0.00 0.00", "Te 0.00 2.01 -1.77", "Te 0.00 2.01 1.77", "Te 1.74 -1.00 -1.77", "Te -1.74 -1.01 1.77", "Te -1.74 -1.00 -1.77", "Te 1.74 -1.00 1.78", "Mo 3.50 0.01 0.00", "Mo -1.74 -3.04 0.00", "Mo -3.50 0.01 0.00", "Mo 1.75 -3.04 0.00", "Mo -1.76 3.03 0.00", "Mo 1.76 3.03 0.00"]}, {"charge": 0, "method": "HSE06", "net_spin_μB": 1, "structure": "One Re lies 0.21 Å sideways from a site of Mo, with 6 Te at 2.64 (×2) and 2.70 (×4) Å and 4 Mo at 3.33 (×2) and 3.52 (×2) Å.", "largest_moments_μB": ["Re 0.55", "Mo 0.32", "Mo 0.30", "Mo 0.17", "Mo -0.13", "Mo -0.13", "Mo -0.06"], "Bader_charges_e": ["Re +0.16"], "one_electron_levels_in_the_gap_eV": {"HSE06": ["0.50: up, filled, 52% on Mo, 27% on Te, 22% on Re", "0.08: down, filled, 65% on Mo, 25% on Te, 10% on Re"], "r²SCAN+rVV10 with spin–orbit coupling": ["0.52: filled"]}, "nearest_atoms": ["Re 0.00 0.00 0.00", "Te 0.22 2.08 1.71", "Te 0.22 2.08 -1.71", "Te 1.91 -0.85 1.71", "Te 1.91 -0.85 -1.71", "Te -1.64 -0.94 -1.84", "Te -1.64 -0.94 1.84", "Mo -1.60 -2.92 0.00", "Mo -3.32 0.08 0.00", "Mo -1.59 3.15 0.00", "Mo 1.93 -2.95 0.00", "Mo 3.79 0.17 0.00", "Mo 2.04 3.20 0.00"]}, {"charge": -1, "method": "HSE06", "net_spin_μB": 0, "structure": "One Re lies 0.31 Å sideways from a site of Mo, with 6 Te at 2.61 (×2) and 2.72 (×4) Å and 4 Mo at 3.24 (×2) and 3.54 (×2) Å.", "largest_moments_μB": ["Mo -0.78", "Mo 0.78", "Mo 0.11", "Mo -0.11", "Mo 0.07", "Mo -0.07"], "Bader_charges_e": ["Re +0.14"], "one_electron_levels_in_the_gap_eV": {"HSE06": ["0.07: up, filled, 63% on Mo, 28% on Te, 9% on Re", "0.61: up, filled, 43% on Mo, 29% on Re, 28% on Te", "0.07: down, filled, 63% on Mo, 28% on Te, 9% on Re", "0.61: down, filled, 43% on Mo, 29% on Re, 28% on Te"], "r²SCAN+rVV10 with spin–orbit coupling": ["0.30: filled", "0.45: filled", "0.59: filled"]}, "charge_correction_eV": 0.65, "nearest_atoms": ["Re 0.00 0.00 0.00", "Te -1.99 -0.78 1.67", "Te -1.99 -0.78 -1.67", "Te -0.32 2.11 1.67", "Te -0.32 2.12 -1.67", "Te 1.57 -0.91 1.87", "Te 1.57 -0.91 -1.88", "Mo 1.52 -2.86 0.00", "Mo 3.24 0.10 0.00", "Mo 1.51 3.18 0.00", "Mo -2.01 -2.91 0.00", "Mo -3.97 0.11 0.00", "Mo -2.08 3.38 0.00"], "next_states_found": [{"higher_by_eV": {"HSE06": 0.0}, "net_spin_μB": 2, "structure": "One Re lies 0.26 Å sideways from a site of Mo, with 6 Te at 2.62 (×2) and 2.71 (×4) Å and 4 Mo at 3.28 (×2) and 3.53 (×2) Å."}, {"higher_by_eV": {"HSE06": 0.1}, "net_spin_μB": 2, "structure": "One Re lies 0.27 Å sideways from a site of Mo, with 6 Te at 2.64 (×2), 2.68 (×2) and 2.74 (×2) Å and 3 Mo at 3.28 and 3.41 (×2) Å. Its moments are opposed (a broken-symmetry state), so this isn't a true gap between multiplets."}]}], "lowest_neutral_shapes_of_the_search": [{"method": "r²SCAN+rVV10, roughly, in the small cell", "above_the_lowest_eV": 0.0, "net_spin_μB": 1, "structure": "One Re lies 0.21 Å sideways from a site of Mo, with 6 Te at 2.65 (×2) and 2.71 (×4) Å and 4 Mo at 3.35 (×2), 3.54 and 3.56 Å."}, {"method": "r²SCAN+rVV10, roughly, in the small cell", "above_the_lowest_eV": 2.12, "net_spin_μB": 1, "structure": "One Re lies 0.20 Å from the sheet's middle plane, in a hollow, with 2 Mo at 2.63 Å and 7 Te at 2.67 (×2), 2.69 (×2), 2.88, 2.97 and 3.20 Å. A site of Mo is empty, and around it Te–Te is 3.31, 3.37, 3.39, 3.59 (×3), 3.60, 3.68 and 4.02 Å, against 3.54 and 3.59 Å in the perfect sheet."}], "run_times": ["r²SCAN+rVV10 single point in our DFT code (36 atoms): 14 s on 4 vCPUs (AMD EPYC).", "r²SCAN+rVV10 rough relaxations of the search, up to eight in turn, in our DFT code, 17 runs (36 atoms): 31 to 3,337 s each on 4 vCPUs (AMD EPYC, Intel Xeon).", "relaxations with a learned potential, and not DFT (36 atoms): 5 s on one shared H100.", "relaxations with the learned potential PET-MAD, and not DFT (36 atoms): 93 s on 16 vCPUs (AMD EPYC).", "r²SCAN+rVV10 single point in our DFT code, 5 runs (108 atoms): 43 to 148 s each on 16 vCPUs (AMD EPYC).", "r²SCAN+rVV10 relaxation in our DFT code, 10 runs (108 atoms): 60 to 482 s each on 16 vCPUs (AMD EPYC, Intel Xeon).", "HSE06 single point in our DFT code (108 atoms): 14 s on one H100.", "HSE06 relaxation in our DFT code, 6 runs (108 atoms): 136 to 1,182 s each on 16 vCPUs (AMD EPYC).", "HSE06 relaxation in our DFT code, 4 runs (108 atoms): 12 to 39 s each on one H200.", "HSE06 search for a lower electronic state in our DFT code, 3 runs (108 atoms): 51 to 64 s each on one H200.", "r²SCAN+rVV10 search for a lower electronic state in our DFT code, 4 runs (108 atoms): 300 to 2,374 s each on 16 vCPUs (AMD EPYC, Intel Xeon).", "screened hybrid single point in our DFT code (108 atoms): 31 s on one H200.", "screened hybrid single point with a search for a lower electronic state in our DFT code, 3 runs (108 atoms): 49 to 152 s each on one H200.", "rev-vdW-DF2 single point in our DFT code (108 atoms): 26 s on 16 vCPUs (AMD EPYC).", "rev-vdW-DF2 relaxation with a search for a lower electronic state in our DFT code, 3 runs (108 atoms): 55 to 310 s each on 16 vCPUs (AMD EPYC).", "r²SCAN+rVV10 spin–orbit single point in our DFT code (108 atoms): 15 s on one H200.", "r²SCAN+rVV10 spin–orbit single point with a search for a lower electronic state in our DFT code (108 atoms): 26 s on one H100.", "r²SCAN+rVV10 spin–orbit single point with a search for a lower electronic state in our DFT code, 2 runs (108 atoms): 50 to 64 s each on one H200."]}